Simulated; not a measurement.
{"formula": "Ba3SrNb2O9", "space_group": "P-3m1", "property": "Seebeck coefficient against doping and temperature", "of": {"carriers": "holes"}, "method": {"name": "Boltzmann equation at a constant relaxation time, on r²SCAN's bands with spin–orbit coupling", "program": "The DFT code and BoltzTraP2 26.3.1"}, "notes": ["BoltzTraP2 interpolated the bands from 144 k-points that symmetry leaves distinct, and misses further points near the edges by about 1 meV.", "Each mass is that of one parabolic band with as many holes and the same conductivity or Seebeck coefficient.", "The values without an axis are for grains of all orientations side by side.", "While one sign of carrier conducts, the coefficient depends on how the relaxation time changes with energy, and not on its length. The second set of values has scattering in proportion to the density of states, which in doped crystals missed measurements by more, nearly always falling short, and sometimes had the wrong sign.", "Doping only moves the Fermi level in the static crystal's bands, which is crude at 10²¹ per cm³. Phonon drag and polarons are left out, and whether the crystal can be so doped or so heated isn't calculated.", "The remaining notes are on the crystal's structure and ground state.", "A real form can lie above another if it is made at high pressure or temperature. DFT can also misrank two forms, as r²SCAN puts rutile above anatase, and hcp Co above bcc.", "In a wide-gap oxide of Ti, V, Nb, Ta, Mo or W, the gap in r²SCAN is typically 0 to 15% below the measured edge of absorption, by our tests."], "caution": "Some of these results are doubtful; see the notes after them.", "structure": {"cell": {"a": 5.958, "c": 7.643}, "sites": [["Ba", "1a", 0, 0, 0], ["Ba", "2d", "1/3", "2/3", 0.2972], ["Sr", "1b", 0, 0, 0.5], ["Nb", "2d", "1/3", "2/3", 0.8322], ["O", "3e", 0.5, 0, 0], ["O", "6i", 0.1771, 0.8229, 0.7023]], "relaxed_in": "r²SCAN", "starting_structure": "a calculated one from the Materials Project"}, "values": {"net_doping_per_cm3": [1e+18, 1e+19, 1e+20, 1e+21], "seebeck_coefficient_microvolt_per_K": {"300 K": [744, 546, 354, 185], "600 K": [834, 636, 438, 242], "900 K": [866, 667, 469, 271]}, "seebeck_coefficient_with_scattering_by_density_of_states_microvolt_per_K": {"300 K": [598, 401, 214, 102], "600 K": [768, 570, 375, 205], "900 K": [835, 636, 439, 250]}, "seebeck_coefficient_by_axis_microvolt_per_K": {"a": {"300 K": [744, 546, 355, 188], "600 K": [837, 639, 441, 245], "900 K": [867, 669, 470, 272]}, "c": {"300 K": [741, 543, 349, 165], "600 K": [809, 610, 412, 215], "900 K": [851, 653, 454, 258]}}, "conductivity_over_relaxation_time_1e18_per_ohm_m_s": {"300 K": [0.0081, 0.081, 0.79, 7.3], "600 K": [0.0067, 0.067, 0.66, 6.4], "900 K": [0.006, 0.06, 0.59, 5.8]}, "conductivity_over_relaxation_time_by_axis_1e18_per_ohm_m_s": {"a": {"300 K": [0.011, 0.11, 1.0, 9.5], "600 K": [0.0089, 0.089, 0.89, 8.6], "900 K": [0.0081, 0.081, 0.8, 7.9]}, "c": {"300 K": [0.003, 0.03, 0.3, 2.7], "600 K": [0.0021, 0.021, 0.21, 2.0], "900 K": [0.0017, 0.017, 0.17, 1.6]}}, "fermi_level_below_the_valence_band_top_eV": {"300 K": [-0.14, -0.08, -0.02, 0.05], "600 K": [-0.36, -0.24, -0.12, 0.0], "900 K": [-0.6, -0.42, -0.24, -0.05]}, "conductivity_mass_in_electron_masses": {"300 K": [3.5, 3.5, 3.6, 3.9], "600 K": [4.2, 4.2, 4.3, 4.4], "900 K": [4.7, 4.7, 4.7, 4.8]}, "seebeck_mass_in_electron_masses": {"300 K": [6.9, 7.0, 7.3, 8.4], "600 K": [7.0, 7.0, 7.0, 6.9], "900 K": [6.0, 6.0, 5.9, 5.8]}, "highest_power_factor_over_relaxation_time_1e10_W_per_m_K2_s": {"300 K": 25, "600 K": 38, "900 K": 43}, "doping_at_that_power_factor_per_cm3": {"300 K": 1e+21, "600 K": 1e+21, "900 K": 1e+21}, "seebeck_coefficient_at_that_power_factor_microvolt_per_K": {"300 K": 185, "600 K": 242, "900 K": 271}, "gap_of_these_bands_eV": 3.44}, "ground_state": {"method": "r²SCAN", "program": "dft", "energy_above_hull_meV_per_atom": 8, "magnetic_order": "none"}, "notes_on_the_results": {"notes": ["The bands have a gap of 3.44 eV, against a gap of 3.46 eV without spin–orbit coupling.", "Within 0.3 eV of their top, the valence bands have maxima at A (one valley), at A (one valley, shared by 2 bands, 0.07 eV lower) and at Γ (one valley, 0.29 eV lower). Valleys with a barrier of under 15 meV between them count as one.", "The highest power factor is sought among the dopings of 10¹⁷ to 10²¹ per cm³ that give the coefficient the carriers' own sign, and leave the Fermi level within 0.5 eV of the gap. At 300, 600 and 900 K it is still rising at one of those limits.", "The remaining notes are on the crystal's structure and ground state.", "The crystal lies 8 meV per atom above another structure of this formula, a measured one (COD 2020161) in space group P6_3/m."], "on_the_method": {"known_error": "In our only tests with gaps over 1 eV in r²SCAN, on three oxides and TiCoSb, whose gaps reach 2.2 eV, it fell short of all 14 measured coefficients, typically by a third."}}, "run_times": {"this_property": ["r²SCAN+SOC single point with band energies, 2 runs (15 atoms, 36 k-points): 14 s (bands at 31 k-points) and 42 s (bands at 145 k-points) on 16 vCPUs (AMD EPYC).", "BoltzTraP2, band interpolation and Boltzmann transport (15 atoms, 16 bands, 144 irreducible k-points): 5 s on 4 vCPUs (Intel Xeon).", "BoltzTraP2, band interpolation and search for valleys (15 atoms, 16 bands, 144 irreducible k-points): 3 s on 4 vCPUs (Intel Xeon).", "Together these used 15 vCPU-minutes."]}}